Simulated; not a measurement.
{"formula": "Pd2CuGa6", "space_group": "P-3m1", "property": "electric field gradients and quadrupole couplings", "method": {"name": "r²SCAN", "program": "our DFT code", "known_error": "In our tests on 74 crystals, 83 quadrupole couplings of various elements lay typically 10% from the measured ones, and within 25% four times in five, though small ones can be far off."}, "notes": ["The gradients are for atoms at rest. Vzz is the tensor's principal value of largest size. A coupling is the size of eQVzz/h, for the isotope's tabulated quadrupole moment Q (Stone, IAEA, INDC(NDS)-0833, 2021). A site's number counts its element's sites in the structure's order.", "The gradient at Pd is what is left of large parts that cancel. In our repeats of gradients over 0.3 × 10²¹ V/m² that passed our other checks, our DFT code's and VASP's sizes differed by over a quarter at 3 of 36 sites of Pd and 12 of 55 of Pt."], "caution": "Some of these results are doubtful; see the notes after them.", "structure": {"cell": {"a": 4.116, "c": 10.301}, "sites": [["Pd", "2d", "1/3", "2/3", 0.326], ["Cu", "1a", 0, 0, 0], ["Ga", "2c", 0, 0, 0.2418], ["Ga", "2d", "1/3", "2/3", 0.076], ["Ga", "2d", "1/3", "2/3", 0.5763]], "relaxed_in": "r²SCAN", "starting_structure": "a calculated one from the Alexandria database"}, "values": {"sites": {"Pd": {"Vzz_1e21_V_per_m2": -2.53, "asymmetry": 0.0, "isotope": "105Pd", "quadrupole_coupling_size_MHz": 40.4, "highest_NQR_line_MHz": 12.1}, "Cu": {"Vzz_1e21_V_per_m2": 0.85, "asymmetry": 0.0, "Vzz_axis": "along c (towards a neighbouring Ga)", "isotope": "63Cu", "quadrupole_coupling_size_MHz": 4.51, "highest_NQR_line_MHz": 2.25}, "Ga1": {"Vzz_1e21_V_per_m2": 1.59, "asymmetry": 0.0, "isotope": "69Ga", "quadrupole_coupling_size_MHz": 6.58, "highest_NQR_line_MHz": 3.29}, "Ga2": {"Vzz_1e21_V_per_m2": -0.87, "asymmetry": 0.0, "isotope": "69Ga", "quadrupole_coupling_size_MHz": 3.58, "highest_NQR_line_MHz": 1.79}, "Ga3": {"Vzz_1e21_V_per_m2": -1.74, "asymmetry": 0.0, "isotope": "69Ga", "quadrupole_coupling_size_MHz": 7.2, "highest_NQR_line_MHz": 3.6}}}, "ground_state": {"method": "r²SCAN", "program": "our DFT code", "energy_above_hull_meV_per_atom": 10, "magnetic_order": "none"}, "notes_on_the_results": {"notes": ["At Cu, a coarser mesh of k-points changes the gradient by 9%.", "By Löwdin's projections, Cu's d orbitals hold 9.67 electrons, and dxy + dx²−y² − (dxz + dyz)/2 − dz² is −0.01, with z along the axis of Vzz. These counts move charge from anions to cations, so they compare only between sites with like neighbours, and to about 0.03 electron. A positive imbalance makes Vzz more positive, but uneven p orbitals, which aren't counted, often outweigh it.", "At Pd, Ga1, Ga2 and Ga3, a coarser mesh of k-points may change the gradient by up to a quarter, or by 0.04 × 10²¹ V/m² where it is small."]}, "run_times": {"this_property": ["Our DFT code, r²SCAN single point with electric field gradients, 2 runs (9 atoms): 14 s (1,701 k-points) and 20 s (3,087 k-points) on 16 vCPUs (AMD EPYC).", "Our DFT code, r²SCAN single point (9 atoms, 576 k-points): 20 s on 4 vCPUs (AMD EPYC).", "Together these used 10 vCPU-minutes."]}}